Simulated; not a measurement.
{"formula": "AgPSe2", "space_group": "P2_12_12_1", "property": "dielectric response", "method": {"name": "r²SCAN perturbation theory for the field, and r²SCAN+rVV10 finite displacements for the vibrations, at 0 K", "program": "dft", "known_error": "In our tests against measurements, in r²SCAN, electronic permittivities over 5, in transition metals' compounds, were typically 16% too high (12 crystals), and static ones under 20 in those compounds were 13% off (10, mostly measured at room temperature)."}, "notes": ["In our tests on crystals that have gaps under 1.5 eV and no Pb or Bi, the electronic permittivity was up to 40% off.", "The indices and the reflectance, at normal incidence, hold well below the gap and above the vibrations, and the polarisability is by Clausius and Mossotti's relation. A single permittivity is a mean over directions, and the single index and the reflectance follow from the mean electronic permittivity. The principal indices are listed lowest first, and the birefringence is their spread.", "Tensors have x along a and y in the plane of a and b, and a Born tensor is that of the atom at its site's listed position, with a row for each direction of the field. An element's sites are numbered in the structure's order.", "The listed frequencies are harmonic, at Γ and transverse, with each degenerate set given once. Stability away from Γ wasn't calculated.", "The static permittivity is for a cell that keeps its shape, so it leaves out any part from a piezoelectric strain.", "The remaining notes are on the crystal's structure and ground state.", "r²SCAN+rVV10 puts Cu's and Ag's filled d levels too high, so such a compound's gap is typically 0.6 to 1.1 eV too narrow, and can close."], "caution": "Some of these results are doubtful; see the notes after them.", "structure": {"cell": {"a": 4.744, "b": 6.946, "c": 12.394}, "sites": [["Ag", "4a", 0.0852, 0.0732, 0.3229], ["P", "4a", -0.0296, 0.8025, 0.6015], ["Se", "4a", 0.1618, 0.047, 1.0067], ["Se", "4a", 0.1666, 0.632, 0.7378]], "relaxed_in": "r²SCAN+rVV10", "starting_structure": "a calculated one from the Alexandria database"}, "values": {"static_permittivity": 9.72, "electronic_permittivity": 7.74, "ionic_permittivity": 1.98, "refractive_index": 2.78, "principal_refractive_indices": [2.605, 2.713, 3.014], "birefringence": 0.408, "reflectance_below_the_gap": 0.222, "electronic_polarisability_Å3_per_formula_unit": 16.9, "static_permittivity_tensor": [[9.32, 0, 0], [0, 8.06, 0], [0, 0, 11.8]], "electronic_permittivity_tensor": [[7.36, 0, 0], [0, 6.79, 0], [0, 0, 9.08]], "born_charges_e": [{"site": "Ag", "mean": 0.91, "tensor": [[0.97, 0.17, 0.14], [0.2, 0.96, -0.38], [0.01, -0.46, 0.8]]}, {"site": "P", "mean": 1.69, "tensor": [[1.48, 0.87, 0.29], [-0.03, 1.06, 0.17], [-0.31, -0.17, 2.55]]}, {"site": "Se1", "mean": -1.26, "tensor": [[-1.16, 0.25, -0.59], [-0.06, -1.04, -0.02], [-1.02, 0.04, -1.59]]}, {"site": "Se2", "mean": -1.34, "tensor": [[-1.28, 0.17, -0.45], [0.2, -0.98, 0.24], [-0.71, 0.4, -1.76]]}], "infrared_active_frequencies_cm-1": [34, 38, 39, 41, 48, 53, 64, 73, 75, 83, 87, 114, 125, 130, 131, 139, 153, 161, 162, 165, 172, 179, 181, 185, 268, 299, 307, 310, 347, 357, 366, 374, 381], "permittivity_that_each_adds": [0.0, 0.16, 0.03, 0.05, 0.0, 0.09, 0.22, 0.01, 0.3, 0.01, 0.02, 0.0, 0.04, 0.02, 0.0, 0.01, 0.02, 0.01, 0.02, 0.0, 0.04, 0.01, 0.04, 0.04, 0.25, 0.42, 0.0, 0.0, 0.07, 0.0, 0.02, 0.06, 0.01], "other_optical_frequencies_cm-1": [19, 27, 44, 79, 103, 129, 136, 165, 182, 265, 297, 367], "highest_polar_longitudinal_frequency_cm-1": 382}, "ground_state": {"method": "r²SCAN+rVV10", "program": "dft", "energy_above_hull_meV_per_atom": 117, "magnetic_order": "none"}, "notes_on_the_results": {"notes": ["Of the 1.98 that the ions add to the mean permittivity, 0.42 comes from the vibration at 299 cm⁻¹ (kinetic energy 80% P and 20% Se), 0.30 from that at 75 cm⁻¹ (49% Ag and 44% Se) and 0.25 from that at 268 cm⁻¹ (76% P and 24% Se). The lowest vibration that adds 0.1 or more is at 38 cm⁻¹ (90% Ag), and adds 0.16. The polar vibrations' mean frequency, weighted by what each adds and taken over inverse squares, is 78 cm⁻¹.", "The lowest optical vibration's kinetic energy is 56% Ag and 41% Se, and the highest one's 80% P and 20% Se.", "The lowest frequency is too near zero to tell whether the crystal would distort, since for such a vibration a real one under 20 cm⁻¹ can't be told from an imaginary one.", "The remaining notes are on the crystal's structure and ground state.", "The crystal's relaxation moved far from the starting structure."]}, "run_times": {"this_property": ["r²SCAN+rVV10 finite-difference Γ-point phonons with their ground state (16 atoms, 40 k-points): 3.4 min on 16 vCPUs (Intel Xeon).", "r²SCAN DFPT permittivity and Born charges with their ground state (16 atoms, 40 k-points, further k-points of its own for the field's response): 83 s on 16 vCPUs (Intel Xeon).", "Together these used 77 vCPU-minutes."]}}